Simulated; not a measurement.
{"formula": "La2AgPtO6", "space_group": "C2/m", "property": "orbital make-up of the electronic states", "method": {"name": "r²SCAN, with Löwdin's projections of the states", "program": "our DFT code", "known_error": "In our tests on 61 crystals, our DFT code and VASP agreed within 0.05 eV on a centre and 1 point on a share nine times in ten, but another choice of orbitals often changes a share by 10 to 60% of itself, and typically moves a centre by 0.1 eV, or by 0.3 for an early metal's d and 0.7 for a metal's p."}, "notes": ["Our DFT code projects the states on free atoms' orbitals, made orthogonal by Löwdin's method, and our own script averages over energy, so counts and shares are approximate.", "A shell's centre is the mean energy of the middle 80% of its filled states, over all its element's atoms, and its marks are the means around their 10% and 90% points. Its count includes its share of the bonds, so a formally empty shell has one too.", "What a shell has below the lowest energy that is counted, as in the 2s bands of N, O and F, is left out, so its count can be short.", "Energies are from the valence-band top, and states are counted down to −12 eV. A shell may have gaps between its marks, so its centre is a mean and needn't be a level. Weight in a distant band can pull a mark far out, and the centre too.", "The shares of the highest filled and the lowest empty state are means over any states that are degenerate with them. Those within 0.3 eV can differ, since a flatter band nearby can outweigh that state.", "The rest of the states lies in shells that aren't named, such as most elements' outer s, or in no orbital, as between the atoms. Most metals' empty p shells aren't projected on, so their neighbours' counts and shares take in part of that weight.", "The d shell of La is wide enough to take in part of the neighbours' states, so its weight in the filled states can be too high.", "The f shell of La is empty in the free atom, so its count is mixed in from other states, and its weight in the filled states depends much on the projection.", "These states are calculated without spin–orbit coupling, which would split Pt 5d.", "The remaining notes are on the crystal's structure and ground state.", "r²SCAN can choose the wrong magnetic order, or give one to a crystal that really has none."], "caution": "The crystal's structure or ground state is in some doubt; see the notes after the results.", "values": {"filled_shells": {"Ag 4d": {"electrons_per_atom": 9.4, "centre_eV": -3.56, "lower_mark_eV": -5.5, "upper_mark_eV": -1.4}, "La 5d": {"electrons_per_atom": 1.1, "centre_eV": -3.38, "lower_mark_eV": -5.8, "upper_mark_eV": -0.9}, "La 4f": {"electrons_per_atom": 0.2, "centre_eV": -2.5, "lower_mark_eV": -5.0, "upper_mark_eV": -0.7}, "Pt 5d": {"electrons_per_atom": 7.6, "centre_eV": -3.78, "lower_mark_eV": -6.3, "upper_mark_eV": -0.4}, "O 2p": {"electrons_per_atom": 4.8, "centre_eV": -3.1, "lower_mark_eV": -5.9, "upper_mark_eV": -0.9}}, "shares_within_0.3_eV_of_the_valence_band_top_percent": {"O 2p": 50, "Pt 5d": 26, "Ag 4d": 15, "La 5d": 3, "La 4f": 1, "the rest": 4}, "shares_within_0.3_eV_of_the_conduction_band_bottom_percent": {"O 2p": 46, "Ag 4d": 32, "Pt 5d": 13, "La 5d": 3, "La 4f": 1, "the rest": 6}, "shares_of_the_highest_filled_state_percent": {"O 2p": 50, "Pt 5d": 31, "Ag 4d": 11, "La 5d": 2, "La 4f": 1, "the rest": 4}, "shares_of_the_lowest_empty_state_percent": {"O 2p": 44, "Ag 4d": 30, "Pt 5d": 15, "La 5d": 3, "La 4f": 1, "the rest": 7}}, "structure": {"cell": {"a": 10.309, "b": 5.497, "c": 5.643, "beta": 119.99}, "sites": [["Ag", "2a", 0, 0, 0], ["La", "4i", 0.2448, 0, 0.7295], ["Pt", "2d", 0, 0.5, 0.5], ["O", "4i", 0.2874, 0, 0.1777], ["O", "8j", 0.0764, 0.255, 0.3354]], "relaxed_in": "r²SCAN", "starting_structure": "a calculated one from the Alexandria database"}, "ground_state": {"method": "r²SCAN", "program": "our DFT code", "energy_above_hull_meV_per_atom": 54, "magnetic_order": "antiferromagnetic"}, "notes_on_the_results": {"notes": ["The remaining notes are on the crystal's structure and ground state.", "Without a U, the gap in r²SCAN of a compound with moments on an open d shell can be several times too narrow."]}, "run_times": {"this_property": ["Our DFT code, r²SCAN single point with density of states (20 atoms, 100 k-points, 630-point k-mesh for the density of states, spin-polarised): 2.2 min on 16 vCPUs (AMD EPYC)."]}}